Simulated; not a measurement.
{"formula": "Ti5Ga3", "space_group": "P6_3/mcm", "property": "electric field gradients and quadrupole couplings", "method": {"name": "r²SCAN", "program": "dft", "known_error": "In our tests on 74 crystals, none a known magnet or with a U, 83 quadrupole couplings lay typically 10% from the measured ones, but small ones can be far off, and in four salts with nearly degenerate d orbitals Fe's Mössbauer splittings were mostly 1.6 to 3 times too large."}, "notes": ["The gradients are for atoms at rest. Vzz is the tensor's principal value of largest size. A coupling is the size of eQVzz/h, for the isotope's tabulated quadrupole moment Q (Stone, IAEA, INDC(NDS)-0833, 2021). A site's number counts its element's sites in the structure's order.", "The gradients are those of the magnetic state, whose order, uneven filling of the orbitals or slight distortion can give a site a gradient or an asymmetry that the structure's symmetry forbids. Where it makes a site's atoms differ, the largest is given. An NQR line leaves out the hyperfine field of that order, which would split it.", "The remaining notes are on the crystal's structure and ground state.", "A real form can lie above another if it is made at high pressure or temperature. DFT can also misrank two forms, as r²SCAN puts rutile above anatase, and hcp Co above bcc.", "r²SCAN can give a metal moments that are too large, or that the real one lacks, and can choose the wrong order."], "caution": "Some of these results are doubtful; see the notes after them.", "structure": {"cell": {"a": 7.572, "c": 5.303}, "sites": [["Ti", "4d", "1/3", "2/3", 0], ["Ti", "6g", 0.239, 0, 0.25], ["Ga", "6g", 0.6059, 0, 0.25]], "relaxed_in": "r²SCAN", "starting_structure": "a calculated one from the Materials Project"}, "values": {"sites": {"Ti1": {"Vzz_1e21_V_per_m2": -2.32, "asymmetry": 0.0, "isotope": "49Ti", "quadrupole_coupling_size_MHz": 13.8, "highest_NQR_line_MHz": 2.97}, "Ti2": {"Vzz_1e21_V_per_m2": -3.29, "asymmetry": 0.01, "isotope": "49Ti", "quadrupole_coupling_size_MHz": 19.7, "highest_NQR_line_MHz": 4.21}, "Ga": {"Vzz_1e21_V_per_m2": 5.78, "asymmetry": 0.38, "Vzz_axis": "along c", "isotope": "69Ga", "quadrupole_coupling_size_MHz": 23.9, "highest_NQR_line_MHz": 12.2}}}, "ground_state": {"method": "r²SCAN", "program": "dft", "energy_above_hull_meV_per_atom": 26, "magnetic_order": "ferromagnetic"}, "notes_on_the_results": {"notes": ["By Löwdin's projections, Ga's p orbital along the axis of Vzz holds 0.87 electrons, and the two across it 0.98 each on average. These counts move charge from anions to cations, so they compare only between sites with like neighbours, and to about 0.03 electron. In our tests an imbalance of under 0.2 electron followed the gradient poorly.", "At Ti1 and Ti2, a coarser mesh of k-points may change the gradient by up to a quarter, or by 0.04 × 10²¹ V/m² where it is small.", "The remaining notes are on the crystal's structure and ground state.", "The crystal lies 26 meV per atom above another structure of this formula, one from the Materials Project in space group I4/mcm."]}, "run_times": {"this_property": ["r²SCAN single point with electric field gradients, 2 runs (16 atoms, spin-polarised): 28 s (490 k-points) and 41 s (972 k-points) on 16 vCPUs (AMD EPYC).", "r²SCAN single point (16 atoms, 480 k-points, spin-polarised): 38 s on 16 vCPUs (AMD EPYC).", "Together these used 29 vCPU-minutes."]}}